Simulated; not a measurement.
{"formula": "C14H18O2", "space_group": "P-1", "property": "relaxed structure and formation energy", "method": {"name": "r²SCAN+rVV10", "program": "dft", "known_error": "On molecular and organic crystals with hydrogen in our tests, none with a Hubbard U, it put 14 formation energies 0.1 eV per atom below their measured enthalpies, and made volumes 5% too small, on average. Its competing phases and elements may have used any of our builds. Put on one zero, their energies agreed within 0.13 meV per atom in nine of ten, but about one magnetic run in fifty ended in another state."}, "notes": ["The hull is built from a list of measured and predicted phases of these elements, in the same method. Most of those were relaxed by a learned potential and then loosely by DFT, which in a few left the potential's cell as it was.", "The formation energy leaves out zero-point energy, which matters with so much hydrogen.", "The cohesive energy is relative to free atoms, and not to free molecules.", "An organic compound can lie far above the hull and still keep, since its bonds change only over high barriers.", "The groups are judged by their atoms' distances, and leave out bonds to metals.", "A label such as C1 counts that element's sites, in the structure's order.", "The formation energy is relative to graphite, H₂ molecules and O₂ molecules.", "Our list of phases has no other structure of this formula, so none was compared.", "In a crystal of molecules, the gap in r²SCAN+rVV10 was typically 35 to 45% narrower than by G₀W₀ in our tests."], "structure": {"cell": {"a": 7.974, "b": 8.258, "c": 8.27, "alpha": 98.7, "beta": 100.72, "gamma": 90.77}, "sites": [["C", "2i", 0.0275, 0.2688, 0.0517], ["C", "2i", 0.0552, 0.8447, 0.2558], ["C", "2i", 0.0753, 0.7086, 0.1141], ["C", "2i", 0.092, 0.2957, 0.5475], ["C", "2i", 0.1045, 0.1717, 0.6696], ["C", "2i", 0.1734, 0.1911, 0.0792], ["C", "2i", 0.2687, 0.3831, 0.5659], ["C", "2i", 0.2701, 0.2111, 0.8067], ["C", "2i", 0.2756, 0.118, 0.9531], ["C", "2i", 0.305, 0.3944, 0.8593], ["C", "2i", 0.308, 0.4838, 0.7377], ["C", "2i", 0.3499, 0.6629, 0.7607], ["C", "2i", 0.4044, 0.2534, 0.5616], ["C", "2i", 0.4122, 0.1659, 0.7104], ["H", "2i", 0.0266, 0.6819, 0.8405], ["H", "2i", -0.0021, 0.3868, 0.572], ["H", "2i", 0.0496, 0.96, 0.2046], ["H", "2i", 0.0481, 0.5876, 0.1451], ["H", "2i", 0.0494, 0.2324, 0.4199], ["H", "2i", 0.1206, 0.0504, 0.6007], ["H", "2i", 0.2106, 0.7102, 0.1047], ["H", "2i", 0.2282, 0.1807, 0.2076], ["H", "2i", 0.2343, -0.0107, 0.9064], ["H", "2i", 0.259, 0.7254, 0.6773], ["H", "2i", 0.2692, 0.4586, 0.468], ["H", "2i", 0.2973, 0.8891, 0.348], ["H", "2i", 0.3328, 0.4449, 0.9909], ["H", "2i", 0.355, 0.7206, 0.8894], ["H", "2i", 0.3778, 0.16, 0.4499], ["H", "2i", 0.4081, 0.1129, 1.0157], ["H", "2i", 0.4751, 0.6851, 0.7295], ["H", "2i", 0.4688, 0.6921, 0.4342], ["O", "2i", 0.1979, 0.8552, 0.3904], ["O", "2i", 0.4765, 0.9292, 0.2508]], "relaxed_in": "r²SCAN+rVV10", "before_relaxation": {"source": "a measured one from the Crystallography Open Database", "space_group": "P-1", "cell": {"a": 8.174, "b": 8.424, "c": 8.571, "alpha": 98.17, "beta": 100.67, "gamma": 90.64}, "sites": [["C", "2i", 0.0416, 0.2616, 0.0436], ["C", "2i", 0.0436, 0.8449, 0.2526], ["C", "2i", 0.0616, 0.7147, 0.1146], ["C", "2i", 0.0964, 0.2948, 0.5545], ["C", "2i", 0.1111, 0.1727, 0.6733], ["C", "2i", 0.1839, 0.1879, 0.0684], ["C", "2i", 0.2676, 0.3812, 0.5698], ["C", "2i", 0.2744, 0.2114, 0.8033], ["C", "2i", 0.284, 0.1196, 0.9456], ["C", "2i", 0.3055, 0.3918, 0.8521], ["C", "2i", 0.3057, 0.4796, 0.735], ["C", "2i", 0.3399, 0.6566, 0.7564], ["C", "2i", 0.4007, 0.2551, 0.5639], ["C", "2i", 0.4124, 0.169, 0.7078], ["H", "2i", 0.005, 0.695, 0.862], ["H", "2i", 0.015, 0.376, 0.574], ["H", "2i", 0.0376, 0.949, 0.2124], ["H", "2i", 0.041, 0.61, 0.143], ["H", "2i", 0.059, 0.237, 0.443], ["H", "2i", 0.1241, 0.0655, 0.6142], ["H", "2i", 0.183, 0.717, 0.107], ["H", "2i", 0.237, 0.176, 0.178], ["H", "2i", 0.249, 0.006, 0.905], ["H", "2i", 0.255, 0.709, 0.691], ["H", "2i", 0.2674, 0.4478, 0.487], ["H", "2i", 0.27, 0.878, 0.341], ["H", "2i", 0.3274, 0.435, 0.963], ["H", "2i", 0.351, 0.708, 0.873], ["H", "2i", 0.375, 0.177, 0.469], ["H", "2i", 0.401, 0.12, 0.999], ["H", "2i", 0.445, 0.676, 0.726], ["H", "2i", 0.487, 0.695, 0.432], ["O", "2i", 0.1836, 0.8521, 0.3826], ["O", "2i", 0.4772, 0.9221, 0.2545]]}}, "values": {"formation_energy_eV_per_atom": -0.162, "energy_above_hull_meV_per_atom": 159, "cohesive_energy_eV_per_atom": 4.74, "band_gap_eV": 3.76, "gap_is_direct": false, "least_direct_gap_eV": 3.81, "density_g_per_cm3": 1.37, "volume_Å3_per_atom": 7.77, "magnetic_order": "none", "covalent_groups_of_non_metals_per_formula_unit": {"C14H18O2": 1}, "dimensions_of_bonding": 0, "is_polar": false, "nearest_neighbours_Å": {"H–O": 0.98, "C–H": 1.08, "C–O": 1.22, "C–C": 1.33}, "neighbours": {"C1, C6 and C10": "1 H at 1.08 to 1.09 Å and 2 C (1 at 1.33 to 1.34 and 1 at 1.50 to 1.52 Å) (C–C–C 117 to 128°)", "C2": "1 H at 1.10 Å, 1 O at 1.43 Å and 2 C at 1.53 Å", "C3, C4, C9 and C13": "2 H at 1.09 to 1.10 Å (105 to 107° apart) and 2 C at 1.50 to 1.55 Å (C–C–C 109 to 114°)", "C5 and C7": "1 H at 1.09 to 1.10 Å and 3 C at 1.51 to 1.57 Å", "C8": "4 C (3 at 1.52 and 1 at 1.57 Å)", "C11": "3 C (1 at 1.34, 1 at 1.49 and 1 at 1.51 Å)", "C12": "3 H (1 at 1.09 and 2 at 1.10 Å) and 1 C at 1.49 Å", "C14": "1 O at 1.22 Å and 2 C at 1.51 and 1.52 Å", "H1, H2, H3, H4, H5, H6, H7, H8, H9, H10, H11, H13, H14, H15, H16, H17 and H18": "1 C at 1.08 to 1.10 Å", "H12": "1 O at 0.98 Å, facing 1 O at 1.82 Å (O–H···O 173°)", "O1": "1 H at 0.98 Å and 1 C at 1.43 Å", "O2": "1 C at 1.22 Å"}, "lowest_mixture_of_other_formulas": [{"formula": "CH4", "space_group": "I-43m", "share_of_atoms": 0.515, "formation_energy_eV_per_atom": -0.258, "structure_is_from": "the Materials Project"}, {"formula": "C", "share_of_atoms": 0.309}, {"formula": "H2O", "space_group": "R-3", "share_of_atoms": 0.176, "formation_energy_eV_per_atom": -1.067, "structure_is_from": "the Materials Project"}], "energy_above_that_mixture_meV_per_atom": 159}, "measured": ["Measured at an unlisted temperature: a = 8.174 Å, b = 8.424 Å, c = 8.571 Å, α = 98.17°, β = 100.67° and γ = 90.64° (Singh et al., Journal of Organic Chemistry, 2009; COD 4024791). The relaxed volume is 7.9% smaller. In the measured cell, the relaxed fractional coordinates put every atom but H within 0.16 Å of its measured place, and every H within 0.29 Å. A measured place of H is often rough, above all where it was found with X-rays, which hardly see H and put it too near the atom that it is bonded to."], "notes_on_the_results": {"notes": ["DFT reaches this structure both by itself and after a learned potential has taken the relaxation's first steps. No distortion of lower symmetry was looked for, except any that an order of spins or orbitals brings, so the crystal may be unstable against one.", "Its volume ends 8% smaller than in the measured structure from which it began. The calculation leaves out thermal and zero-point expansion.", "The strongest bonds, judged by their lengths, form separate C₁₄H₁₈O₂ groups, and the shortest contact between those is H–O at 1.82 Å. Between atoms other than H it is O–O at 2.79 Å.", "No moments survive from a start with parallel spins.", "The band gap is indirect, from the zone-boundary point k = (0.5, −0.5, 0) to Γ. The least direct gap lies at the zone-boundary point k = (0.5, 0, 0). Here k is in the reciprocal axes of the conventional cell."]}, "run_times": {"relaxation_and_ground_state": ["The learned potential PET-MAD, first guess at the structure, which DFT may not use (68 atoms): 62 s on 4 vCPUs (AMD EPYC).", "r²SCAN+rVV10 single point, 2 runs (68 atoms, 3×3×3 k-mesh, spin-polarised): 26 to 41 s each on 16 vCPUs (Intel Xeon).", "r²SCAN+rVV10 relaxation, 4 runs (68 atoms): from 20 s (18 k-points, 11 steps) to 44 s (3×3×3 k-mesh, 13 steps) on 16 vCPUs (Intel Xeon), summing to 2.0 min.", "r²SCAN+rVV10 single point with band energies, 3 runs (68 atoms, 3×3×3 k-mesh): from 21 s (bands at 15 k-points) to 33 s (bands at 107 k-points) on 16 vCPUs (Intel Xeon), summing to 76 s.", "Together these used 75 vCPU-minutes."]}}